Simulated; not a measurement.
{"formula": "Co2Ni3", "space_group": "R-3m", "property": "magnetocrystalline anisotropy and orbital moments", "method": {"name": "r²SCAN with spin–orbit coupling, in the projected form, by second variation, summed by tetrahedra", "program": "dft", "known_error": "On 20 ferromagnetic metals in our tests, given their measured structures and orders, it had the measured easy direction for 16 and the anisotropy constant within a factor of two for 10, but another order can reverse its sign. r²SCAN has no unique form for spins that can tilt. On 60 random magnets with small cells, in the DFT code but with smearing, older PAW data and coarser k-meshes, the spin–orbit part in its multicollinear form, which we trust less, differed from the projected form's by a median of 21%, and had the other sign for 6. In the projected form, second variation came within 10% of self-consistent runs for 56 of the 58 of those that had both."}, "notes": ["The anisotropy field is 2K/M, the magnetic hardness is √(K/μ₀M²), and the bound on the energy product is for a coercivity as large as that field.", "The anisotropy is for 0 K, and includes the dipolar energy. We haven't tested the orbital moments against measurements.", "An element's sites are numbered as they come in the structure.", "The remaining notes are on the crystal's structure and ground state.", "r²SCAN puts the magnetic metals Cr, Fe and Co too low in energy beside many of their compounds, so one that has been made can seem unstable, most of all where that element is among its competing phases.", "r²SCAN can give a metal moments that are too large, or that the real one lacks, and can choose the wrong order."], "caution": "The crystal's structure or ground state is in some doubt; see the notes after the results.", "values": {"anisotropy_constant_MJ_per_m3": 1.02, "anisotropy_energy_meV_per_magnetic_atom": 0.067, "easy_axis": "c", "direction_is_clear_of_the_k_point_error": true, "anisotropy_field_T": 2.0, "magnetic_hardness_parameter": 0.89, "bound_on_the_energy_product_kJ_per_m3": 321, "spin_magnetisation_T": 1.27, "orbital_moments_μB": {"spins along c": {"Co": 0.077, "Ni1": 0.047, "Ni2": 0.048}, "spins along a": {"Co": 0.079, "Ni1": 0.043, "Ni2": 0.046}}}, "measured": ["Measured on Co0.4Ni0.6 (alloy, Fm-3m): magnetic anisotropy constant -0.0074 MJ/m³ (293 K, K1; composition in %).", "Measured on Ni0.6Co0.4 (alloy, fcc, Fm-3m): saturation magnetisation 1.16 T."], "structure": {"cell": {"a": 2.454, "c": 30.449}, "sites": [["Co", "6c", 0, 0, 0.4002], ["Ni", "3a", 0, 0, 0], ["Ni", "6c", 0, 0, 0.2001]], "relaxed_in": "r²SCAN", "starting_structure": "a calculated one from the Alexandria database"}, "ground_state": {"method": "r²SCAN", "program": "dft", "energy_above_hull_meV_per_atom": 26, "magnetic_order": "ferromagnetic"}, "notes_on_the_results": {"notes": ["Spin–orbit coupling is added to the collinear state by second variation. In r²SCAN the spin moments within atomic spheres are Co 1.97, Ni1 0.75, Ni2 0.76 μB. The magnetic atoms are taken to be those of Co, Ni1 and Ni2.", "The easy axis is c. Spins at right angles to it, along a, cost 0.067 meV per magnetic atom more, so K = 1.02 MJ/m³, to within about 0.03 from the k-points and how they are summed.", "In meV per magnetic atom, the energy along a less that along c is made of +0.076 from spin–orbit coupling in second variation with smearing, +0.000 from removing the smearing and −0.009 from the dipolar fields between the atoms (without a sample's shape). Half the change in each element's spin–orbit energy is Co +0.023, Ni +0.054. That splits what two elements cause together equally between them, and would add up to the first part if second order were exact.", "Orbital moments are means over a site's atoms, projected on orthogonalised (Löwdin) atomic orbitals, in second variation, and positive where parallel to the atom's spin.", "The dipolar part is summed over the spin density of the run without spin–orbit coupling. It leaves out each atom's field on itself, taking an atom to be all the points that lie nearest to it.", "In its projected form, r²SCAN sees the spin density only along the direction that is being tested, so a tilt of the spins away from that direction has no exchange field.", "The finest k-mesh has 18,225 points. The directions' energies are summed on it by tetrahedra, which have no smearing but converge more slowly with the k-mesh. The density, the spin and orbital moments and the elements' shares have a Gaussian smearing of 0.1 eV. The PAW data and the cutoff, of 561 eV, are the defaults of the DFT code.", "The remaining notes are on the crystal's structure and ground state.", "Another structure of this formula, one from Alexandria in space group I4/mmm, lies 18 meV per atom below the crystal."]}, "run_times": {"this_property": ["r²SCAN single point (5 atoms, 675 k-points, spin-polarised): 9 s on 4 vCPUs (Intel Xeon).", "NumPy and SciPy, dipolar sum over the spin density: 2 s on 4 vCPUs (Intel Xeon).", "r²SCAN single point with force-theorem magnetic anisotropy, continued from the converged state, 2 runs (5 atoms, 675 k-points, spin-polarised): 88 s (5,400-point k-mesh for the non-self-consistent bands) and 3.0 min (18,225-point k-mesh for the non-self-consistent bands) on 4 vCPUs (Intel Xeon).", "Together these used 19 vCPU-minutes."]}}